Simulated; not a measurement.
{"formula": "BaLa2PtO5", "space_group": "P4/mbm", "property": "point defect", "of": {"defect": "Zr on La's site"}, "method": {"name": "r²SCAN supercell at one k-point, searched from several starting structures in PBEsol, relaxed in VASP, given its energies by single points in our DFT code, corrected for its size, and set against HSE06's band edges", "program": "VASP 6.6.1 for the supercells' structures, with our DFT code for their energies, our DFT code for the band edges and the permittivity, and pydefect 0.10.1 for the correction", "known_error": "Twenty donors' levels were 0.15 eV from measured ones on average, but the seven deeper than 0.1 eV were 0.4 off and the worst 1.4; formation energies were 0.5 eV off for Schottky and Frenkel pairs, nearly all in halides, and a like calculation of neutral oxygen vacancies was 0.8 eV off. All those tests but the oxygen vacancies' had VASP's energies for the supercells, and not our DFT code's. The cells weren't relaxed again in our DFT code, which would usually change the energies only slightly. A capture's relaxation and emission peak are more sensitive to that."}, "notes": ["Charges from +1 to −3 were calculated, in a supercell of 72 atoms whose images lie 11.4 Å apart. There, at one mean-value k-point, away from Γ, VASP relaxed 19 defect structures with PBEsol, and then, with r²SCAN, the best at each charge that the defect held. A relaxation stops, often at its first step in the second functional, once it is predicted to gain under 4 meV more in the first or 8 meV in the second, and that gain is counted. One that runs out of steps may have up to 50 meV left. The size correction (after Kumagai and Oba) uses a static permittivity of 27 to 31 by axis.", "O₂ is taken as no richer than at 1000 K and 1 bar, and all else is at 0 K.", "The remaining notes are on the crystal's structure and ground state.", "In our tests on compounds of Rh, Ir, Pd, Pt or Au with oxygen or a halogen, the gap in r²SCAN was typically 30 to 50% narrower than HSE06's, which may itself be too wide.", "With spin–orbit coupling a gap in r²SCAN is usually too narrow, so it needn't be nearer the real one than the gap without."], "caution": "Some of these results are doubtful; see the notes after them.", "values": {"host_band_gap_eV": 3.67, "stable_charges": [1, -1, -3], "further_charges_may_be_stable": true, "transition_levels": [{"charges": "+1/-1", "above_valence_band_eV": 2.73, "below_conduction_band_eV": 0.94}, {"charges": "-1/-3", "above_valence_band_eV": 2.85, "below_conduction_band_eV": 0.82}], "formation_energy_with_fermi_level_at_valence_band_top_eV": {"+1": 0.83, "0": 3.65, "-1": 6.28, "-2": 9.31, "-3": 11.97}, "formation_energy_with_fermi_level_in_mid_gap_eV": 2.66, "growth_for_these_energies": {"favours_the_defect": "most", "chemical_potentials_from_elements_at_0_K_eV": {"Zr": -8.85, "La": -7.02}, "in_equilibrium_with": ["elemental Pt", "solid La₄PtO₇ (structure by analogy)", "solid BaZrO₃ from the Materials Project", "solid La₂Pt₂O₅ (structure by analogy)"]}, "capture_of_a_carrier": {"charge_before": -1, "captures": "hole", "zero_phonon_line_eV": 2.63, "relaxation_energy_eV": 1.33, "mean_phonon_energy_meV": 40, "huang_rhys_factor": 33.1, "classical_barrier_to_nonradiative_capture_eV": 0.32, "emission_peak_if_radiative_eV": 1.3, "emission_width_at_300_K_eV": 0.67}}, "structure": {"cell": {"a": 6.908, "c": 5.945}, "sites": [["Ba", "2a", 0, 0, 0], ["La", "4h", 0.1753, 0.6753, 0.5], ["Pt", "2d", 0, 0.5, 0], ["O", "2b", 0, 0, 0.5], ["O", "8k", 0.3586, 0.8586, 0.2464]], "relaxed_in": "r²SCAN", "starting_structure": "a measured one from the Crystallography Open Database"}, "ground_state": {"method": "r²SCAN", "program": "our DFT code", "energy_above_hull_meV_per_atom": 0, "magnetic_order": "none"}, "notes_on_the_results": {"notes": ["Aligned by the mean electrostatic potential, HSE06's valence-band top lies 0.78 eV below r²SCAN's, and its conduction-band bottom 0.19 eV above r²SCAN's, whose gap is 2.70 eV with the supercell's settings. These values leave out spin–orbit coupling, which narrows the ground state's gap by 0.14 eV. Unless it is said below, a deep level stays put while those edges move, so its depth changes by that edge's shift.", "The formation energies and levels are from single points in our DFT code with r²SCAN, at the same k-point, on the structures that VASP relaxed: the perfect cell's and the defect's at charges of +1, 0, −1, −2 and −3. The elements' energies are our DFT code's too, as the chemical potentials are. The structures, the spins, the orbitals that decide which states count and the relaxation that follows a capture are VASP's. So are r²SCAN's own gap and band edges above, and the energy by which the perfect crystal traps a carrier, which therefore compares only roughly with the energies here.", "The level (+1/−1) takes more than one electron at once, but there the charge 0 lies 0.09 eV higher, so near that a negative U isn't shown. The level (−1/−3) takes more than one electron at once (negative U), and there the charge −2 lies 0.18 eV higher.", "At a charge of +1, it has 8 O at 2.13 to 2.43 Å, where La had 8 O at 2.34 to 2.67 Å. At a charge of −1, it has 6 O at 1.94 to 2.38 Å, where La had 8 O at 2.34 to 2.67 Å (of which 2 O are now 3.09 to 3.32 Å away), and lies 0.5 Å off the site. At a charge of −3, it has 6 O at 1.96 to 2.42 Å, where La had 8 O at 2.34 to 2.67 Å (of which 2 O are now 3.19 to 3.62 Å away), and lies 0.6 Å off the site, and 4 O atoms have moved 0.6 to 0.7 Å off their sites.", "At a charge of −1 the defect can capture a hole from the valence-band top, which frees 2.63 eV. The atoms then move, by 6.8 amu^½ Å in mass-weighted distance, and give 1.33 eV to phonons, so the emission peaks at 1.30 eV. Of that relaxation, 0.26 eV is the correction for the cell's size, mostly for the ions' polarisation beyond it. The motion and its forces are only those within the cell. By the forces that set off that motion, the phonons' mean energy is 40 meV, and so the Huang–Rhys factor is 33. That makes the band 0.54 eV wide at half its height in the cold, and 0.67 eV at 300 K. The two states' parabolas cross 0.32 eV up, which is the classical barrier to capture without light. Any error in HSE06's gap passes into these energies. This capture is at the level (0/−1), 2.63 eV above the valence-band top and 1.04 eV below the conduction-band bottom. That isn't among the levels above, since the state at a charge of 0 misses being stable by 0.09 eV where it comes nearest. In that state, with one unpaired electron and 64% of the atoms' spin on one Pt, it has 6 O at 1.98 to 2.46 Å, where La had 8 O at 2.34 to 2.67 Å (of which 2 O are now 2.95 to 3.15 Å away), and lies 0.3 Å off the site. Stiff modes rule the phonons' mean energy, so the Huang–Rhys factor is a lower bound. This isn't the light of a transition within Zr's own d or f shells, which wasn't calculated. The hole is taken from its band's edge, though by this method it first traps itself in this crystal, by 0.37 eV, which would lower the zero-phonon line by as much. In our tests in GaN, this method's emission peaks were 0.15 to 0.9 eV too low.", "Where Zr has a partly filled d or f shell, its levels are less sure, since r²SCAN misplaces such a shell. Much of the conduction-band bottom lies on La, whose 4f levels r²SCAN misplaces, so the defect's levels are less sure than usual.", "By this method, the last electron at a charge of −3 is bound hardly more deeply, if at all, than one that traps itself in the perfect crystal, which gains 0.69 eV with its self-interaction avoided. So it may belong or pass to the host, and that charge may not be stable. Each charge's spin was chosen at a k-point that splits degenerate levels, and in PBEsol unless another came close there, so a higher one may be the true one. Only the nearest neighbours are listed, so longer bonds may be left out. In such a compound of Pt, HSE06's gap may be too wide as well as too narrow, and the levels' depths err with it. The edges' error also passes into the formation energies of charged states, and of those with a shallow or localised carrier."]}, "run_times": {"this_property": ["Our DFT code, r²SCAN single point, 7 runs: from 10 s (18 atoms, 36 k-points) to 45 s (72 atoms, 1 k-point, spin-polarised, charged cell) on 4 vCPUs, summing to 3.8 min.", "Our DFT code, HSE06 single point with band energies (18 atoms, 36 k-points, bands at 4 k-points): 2.1 min on 16 vCPUs (AMD EPYC).", "Our DFT code, r²SCAN single point with band energies (18 atoms, 5×5×5 k-mesh, bands at 4 k-points): 15 s on 4 vCPUs (AMD EPYC).", "Our DFT code, r²SCAN DFPT Γ-point phonons, permittivity and Born charges with their ground state (18 atoms, 36 k-points, further k-points of its own for the field's response): 43 s on 16 vCPUs (AMD EPYC).", "pydefect, finite-size charge corrections, 21 runs: 2 to 3 s each on 4 vCPUs (AMD EPYC), summing to 45 s.", "Its runs, timed or not, include those on the perfect crystal, and any on an element, but not those behind its hull of competing phases."]}}